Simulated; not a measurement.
{"material": "amorphous SiO₂/largely crystalline HfO₂ with an oxide layer of 75% V and 25% Dy", "family": "dipole layers between amorphous silica and largely crystalline hafnia", "design": {"dopant": "V", "codopant": "Dy", "share": 25}, "added_cations_1e14_per_cm2": {"Dy": 1.81, "V": 5.44}, "method": "Learned potentials made this structure. NEP89 quenched the two films, and PET-MAD relaxed them, and then, with every mass set to 25 u, melted the middle of the stack at 5000 K, held it at 3200 K for 4.5 ps, cooled it to 1400 K in 9 ps and then to 100 K, and relaxed it. r²SCAN in our DFT code at 500 eV (PAW, Γ point, dipole correction) then relaxed it for up to 12 steps, towards 0.12 eV/Å. Atoms tagged 0 stayed where the potentials put them, and those tagged 2 moved as one body. The undoped stacks' and crystalline oxides' values were calculated beforehand in our DFT code, with the same PAW files. A threshold shift is the vacuum step of a blank, which is the same stack with a layer of HfO₂, less this stack's. The learned potential is poor for open 4f shells, so it melted Y in place of Dy, and only the DFT relaxation tells the two apart. There Dy is trivalent, with its 4f electrons held in the core, so their levels are left out of the gap.", "check_against_measurements": "This method missed its check: for six elements, differences between mean shifts were 0.32 V off, where 0.25 was allowed and predicting no change gives 0.44. That supports a large change's direction, and not its size. The other quantities are unchecked. Measured with Dy alone, in other stacks: about −0.25 V from a 1 nm cap, of which an unknown share reached the interface (Van Elshocht et al., Journal of Vacuum Science and Technology B 27, 209, 2009). No measured shift was compared for V.", "limits": "There is no silicon channel, gate metal or fixed charge, and the layer was put at the interface by hand. The potentials have no explicit long-range electrostatics. PET-MAD's energies favour large dipoles more than r²SCAN's do, so it probably exaggerates differences between layers. The slab's free faces can set its gap. The melt's height is fixed by an assumed volume for each oxide, which the added thickness mostly repeats.", "note": "This is one small glass. Its step scatters from glass to glass by 0.6 to 1.2 V, depending on the layer, so only the mean of many is a prediction. A state's shares are as our DFT code divides it among the atoms, and another division would give other shares.", "caution": "Some of these results are doubtful; see the notes after them.", "zero_of_the_shifts": "The blank only adds HfO₂ to HfO₂, which should shift nothing, yet its vacuum step lies 0.26 ± 0.05 V from that of the stack with no layer, for an unknown cause. So the zero of these shifts is unsure by about that much, and those from the blank were mostly more negative than the measured ones. This layer's mean shift is negative from the blank and positive from the stack with no layer, so the calculation doesn't show which way it moves a threshold.", "threshold_shift_of_all_cells_V": {"mean": -0.246, "standard_error": 0.07, "cells": 124, "mean_from_the_stack_with_no_layer": 0.017}, "r2SCAN": {"vacuum_step_hafnia_less_silica_eV": -0.536, "slab_gap_eV": 2.272, "highest_filled_state_shares": {"O": 0.94, "Si": 0.0, "Hf": 0.05, "V": 0.0, "Dy": 0.0}, "lowest_empty_state_shares": {"O": 0.25, "Si": 0.0, "Hf": 0.04, "V": 0.72, "Dy": 0.0}, "threshold_shift_V": -1.159, "largest_force_left_eV_per_angstrom": 0.106, "dopants": {"Dy": {"effective_coordination_number": 6.06, "oxygen_bond_angstrom": 2.304, "share_of_its_oxygens_on_Si": 0.0, "share_of_its_oxygens_on_Hf": 0.67}, "V": {"effective_coordination_number": 3.91, "oxygen_bond_angstrom": 1.721, "share_of_its_oxygens_on_Si": 0.0, "share_of_its_oxygens_on_Hf": 0.78}}, "Si_O_Si_bridges": 48, "oxygens_on_one_Si": 0, "O_O_bonds": 0}, "structure_from_the_learned_potentials": {"cell_angstrom": [10.5, 10.5, 30.0], "elements": "O O O O O Si Si O O O O O O O Si O O Si O O O Si Si Si Si O O Si O O O Si O Si O O O O O O O Si O O O Si O Si O O Si Si O O Si O Si O O Si Si O O O Si O Si O O Si O Si O O O O Hf Hf O Hf Hf O O O O O O O O Hf O O Hf Hf O Hf O Hf Hf O O O Hf O Hf Hf O Hf O Hf O O O O Hf O Hf Hf O Hf O Hf O Hf O O O O O O O O O O O O O O O Hf Hf Hf O O O V V O O O V O O Dy V O O O Dy O O O V V O O O O O O", "tags": "00010000110000011110000101110100111110010010011010111110110100111001111021121221221111122221212221111121122211212212122211121112221211222121211211111111111111111111111111", "positions_angstrom": [[8.595, 2.858, 5.292], [7.49, 2.323, 7.602], [4.572, 2.184, 7.886], [4.381, 6.411, 12.168], [8.938, 7.068, 8.543], [7.246, 3.088, 6.193], [4.482, 1.883, 6.297], [7.182, 4.684, 6.475], [7.812, 3.063, 11.816], [4.916, 0.063, 9.432], [0.291, 10.341, 7.956], [3.583, 8.041, 5.84], [9.866, 8.601, 6.25], [5.073, 6.066, 6.404], [10.054, 2.414, 5.894], [9.997, 4.647, 11.629], [1.888, 5.603, 12.147], [4.885, 1.678, 9.357], [3.732, 2.198, 10.369], [5.875, 2.416, 5.613], [7.478, 7.368, 6.442], [3.532, 6.531, 6.444], [8.811, 2.454, 8.524], [4.512, 8.011, 11.919], [6.568, 6.095, 6.978], [8.798, 3.746, 9.458], [2.488, 10.055, 10.452], [3.885, 2.242, 11.985], [2.935, 6.519, 7.964], [3.413, 5.001, 10.074], [10.207, 0.818, 5.556], [3.209, 9.513, 6.427], [8.672, 0.684, 16.458], [10.162, 8.835, 11.757], [0.834, 9.727, 12.47], [2.865, 1.097, 12.565], [9.013, 1.151, 9.45], [2.65, 5.409, 5.63], [6.499, 6.269, 8.599], [6.301, 2.186, 9.948], [4.184, 0.282, 6.052], [2.167, 3.931, 6.171], [0.976, 5.72, 9.673], [8.343, 9.506, 8.069], [10.048, 2.59, 7.504], [7.671, 6.811, 9.599], [3.687, 3.785, 12.447], [9.527, 10.202, 8.966], [7.821, 5.693, 10.771], [0.786, 3.398, 5.468], [3.381, 5.201, 11.701], [2.365, 10.11, 12.074], [9.981, 9.388, 10.254], [4.31, 8.217, 10.306], [0.565, 5.814, 11.258], [2.064, 4.099, 7.805], [3.697, 9.503, 9.519], [3.347, 8.914, 12.652], [1.741, 9.798, 5.832], [8.574, 4.254, 10.967], [8.673, 8.107, 7.274], [3.147, 9.31, 8.03], [0.014, 7.274, 11.634], [5.929, 8.674, 12.467], [7.304, 9.158, 11.694], [3.262, 2.797, 5.766], [2.335, 5.307, 8.876], [7.32, 8.22, 10.354], [7.26, 0.282, 11.52], [6.776, 1.834, 11.464], [8.709, 8.93, 12.492], [0.245, 10.005, 6.366], [3.909, 2.726, 24.642], [7.773, 2.729, 20.859], [5.166, 7.969, 19.166], [1.467, 2.725, 24.702], [6.348, 2.795, 19.273], [2.617, 4.474, 24.277], [9.117, 7.974, 22.688], [5.914, 9.803, 15.328], [0.028, 6.224, 23.178], [9.158, 9.729, 24.638], [4.941, 6.119, 21.021], [2.417, 2.677, 20.833], [8.722, 3.019, 14.99], [4.98, 9.673, 21.084], [7.453, 4.503, 19.241], [9.157, 2.728, 24.64], [6.716, 2.726, 24.695], [2.616, 0.974, 24.276], [6.396, 0.977, 22.877], [4.642, 7.846, 15.216], [7.863, 4.476, 24.269], [3.643, 4.323, 20.508], [1.467, 9.722, 24.701], [0.03, 2.726, 23.172], [9.119, 0.982, 22.684], [8.759, 0.917, 20.648], [3.285, 0.761, 20.619], [7.652, 9.608, 20.771], [0.184, 9.581, 16.984], [10.253, 2.695, 20.893], [2.616, 7.973, 24.278], [2.418, 6.257, 20.282], [0.69, 7.658, 16.683], [5.278, 6.226, 23.168], [6.392, 4.477, 22.878], [7.863, 7.975, 24.27], [10.261, 6.271, 21.081], [0.989, 2.623, 19.166], [3.869, 0.977, 22.69], [10.18, 9.791, 21.102], [6.716, 6.227, 24.693], [3.909, 9.729, 24.647], [9.148, 8.126, 20.556], [3.868, 7.98, 22.691], [3.749, 7.982, 20.633], [7.866, 0.977, 24.267], [1.145, 0.975, 22.886], [0.032, 9.724, 23.171], [1.573, 6.163, 17.716], [8.924, 4.506, 20.607], [4.948, 4.563, 18.901], [5.279, 2.726, 23.169], [7.781, 6.594, 20.464], [7.376, 8.383, 15.229], [5.071, 2.887, 20.935], [1.143, 4.477, 22.891], [1.469, 6.224, 24.708], [3.912, 6.226, 24.644], [2.477, 9.446, 20.506], [6.717, 9.727, 24.696], [0.046, 7.606, 18.968], [7.321, 1.015, 19.098], [9.114, 4.482, 22.685], [3.865, 4.48, 22.688], [9.158, 6.225, 24.649], [2.161, 1.052, 18.86], [1.144, 7.97, 22.889], [6.178, 9.82, 19.293], [5.278, 9.727, 23.172], [6.232, 6.17, 19.257], [5.676, 9.944, 17.239], [6.394, 7.977, 22.879], [2.766, 8.77, 17.073], [3.773, 3.662, 17.213], [0.932, 6.139, 19.303], [9.493, 6.828, 16.143], [0.005, 2.856, 17.257], [6.952, 6.693, 17.44], [3.193, 8.604, 15.427], [7.22, 5.512, 15.038], [2.568, 3.934, 18.681], [6.348, 3.278, 15.45], [9.362, 10.285, 17.742], [2.788, 2.553, 16.458], [3.778, 10.25, 15.151], [6.268, 1.163, 14.942], [3.616, 0.602, 17.278], [7.603, 3.051, 17.281], [5.436, 1.925, 12.395], [4.447, 4.602, 16.021], [7.727, 6.827, 15.916], [9.019, 2.486, 16.506], [9.959, 0.912, 18.944], [1.687, 7.808, 14.953], [10.487, 4.642, 19.23], [8.381, 9.09, 18.46], [5.113, 2.489, 17.39], [4.732, 0.801, 19.249]]}, "structure_after_r2SCAN": {"cell_angstrom": [10.5, 10.5, 30.0], "elements": "O O O O O Si Si O O O O O O O Si O O Si O O O Si Si Si Si O O Si O O O Si O Si O O O O O O O Si O O O Si O Si O O Si Si O O Si O Si O O Si Si O O O Si O Si O O Si O Si O O O O Hf Hf O Hf Hf O O O O O O O O Hf O O Hf Hf O Hf O Hf Hf O O O Hf O Hf Hf O Hf O Hf O O O O Hf O Hf Hf O Hf O Hf O Hf O O O O O O O O O O O O O O O Hf Hf Hf O O O V V O O O V O O Dy V O O O Dy O O O V V O O O O O O", "tags": "00010000110000011110000101110100111110010010011010111110110100111001111021121221221111122221212221111121122211212212122211121112221211222121211211111111111111111111111111", "positions_angstrom": [[8.595, 2.858, 5.292], [7.49, 2.323, 7.602], [4.572, 2.184, 7.886], [4.443, 6.295, 12.078], [8.938, 7.068, 8.543], [7.246, 3.088, 6.193], [4.482, 1.883, 6.297], [7.182, 4.684, 6.475], [7.864, 3.016, 11.792], [4.958, 0.031, 9.387], [0.291, 10.341, 7.956], [3.583, 8.041, 5.84], [9.866, 8.601, 6.25], [5.073, 6.066, 6.404], [10.054, 2.414, 5.894], [10.021, 4.634, 11.62], [1.912, 5.615, 12.118], [4.901, 1.646, 9.349], [3.768, 2.106, 10.407], [5.875, 2.416, 5.613], [7.478, 7.368, 6.442], [3.532, 6.531, 6.444], [8.811, 2.454, 8.524], [4.542, 7.896, 11.85], [6.568, 6.095, 6.978], [8.809, 3.75, 9.449], [2.539, 10.004, 10.453], [3.915, 2.167, 12.024], [2.935, 6.519, 7.964], [3.398, 4.921, 10.052], [10.207, 0.818, 5.556], [3.209, 9.513, 6.427], [8.812, -0.184, 16.288], [10.164, 8.827, 11.757], [0.868, 9.676, 12.466], [2.976, 0.956, 12.608], [9.009, 1.15, 9.447], [2.65, 5.409, 5.63], [6.499, 6.269, 8.599], [6.3, 2.179, 9.958], [4.184, 0.282, 6.052], [2.167, 3.931, 6.171], [0.979, 5.736, 9.664], [8.343, 9.506, 8.069], [10.048, 2.59, 7.504], [7.678, 6.796, 9.6], [3.602, 3.7, 12.438], [9.527, 10.202, 8.966], [7.835, 5.674, 10.766], [0.786, 3.398, 5.468], [3.377, 5.119, 11.678], [2.415, 10.003, 12.077], [9.982, 9.398, 10.259], [4.383, 8.17, 10.245], [0.575, 5.814, 11.251], [2.064, 4.099, 7.805], [3.741, 9.471, 9.504], [3.336, 8.731, 12.562], [1.741, 9.798, 5.832], [8.596, 4.239, 10.966], [8.673, 8.107, 7.274], [3.147, 9.31, 8.03], [-0.008, 7.263, 11.613], [5.947, 8.546, 12.476], [7.3, 9.127, 11.702], [3.262, 2.797, 5.766], [2.335, 5.307, 8.876], [7.333, 8.202, 10.356], [7.198, 0.24, 11.494], [6.795, 1.815, 11.462], [8.711, 8.934, 12.493], [0.245, 10.005, 6.366], [3.975, 1.862, 24.5], [7.86, 1.884, 20.71], [5.26, 7.111, 19.031], [1.533, 1.861, 24.56], [6.46, 1.957, 19.14], [2.683, 3.61, 24.135], [9.183, 7.11, 22.546], [6.015, 8.992, 15.174], [0.094, 5.36, 23.036], [9.224, 8.865, 24.496], [5.028, 5.257, 20.878], [2.494, 1.822, 20.699], [8.812, 2.183, 14.834], [5.045, 8.818, 20.942], [7.567, 3.659, 19.078], [9.223, 1.865, 24.499], [6.782, 1.862, 24.553], [2.682, 0.11, 24.134], [6.463, 0.113, 22.735], [4.762, 7.06, 15.026], [7.929, 3.612, 24.127], [3.741, 3.453, 20.368], [1.533, 8.859, 24.559], [0.096, 1.862, 23.03], [9.185, 0.119, 22.542], [8.831, 0.054, 20.508], [3.352, -0.117, 20.488], [7.724, 8.723, 20.6], [0.4, 8.784, 16.878], [10.336, 1.843, 20.759], [2.682, 7.109, 24.136], [2.513, 5.386, 20.143], [0.814, 6.825, 16.601], [5.344, 5.363, 23.026], [6.458, 3.613, 22.736], [7.929, 7.111, 24.128], [10.364, 5.409, 20.923], [1.081, 1.765, 19.04], [3.935, 0.113, 22.548], [10.252, 8.935, 20.952], [6.782, 5.363, 24.552], [3.976, 8.865, 24.506], [9.239, 7.274, 20.403], [3.934, 7.116, 22.549], [3.834, 7.12, 20.494], [7.932, 0.113, 24.126], [1.211, 0.111, 22.744], [0.098, 8.86, 23.029], [1.677, 5.283, 17.57], [9.016, 3.663, 20.463], [5.054, 3.712, 18.75], [5.345, 1.862, 23.027], [7.877, 5.73, 20.336], [7.462, 7.547, 15.067], [5.162, 2.03, 20.788], [1.209, 3.613, 22.749], [1.535, 5.36, 24.567], [3.978, 5.363, 24.503], [2.548, 8.567, 20.374], [6.783, 8.863, 24.554], [0.17, 6.747, 18.818], [7.391, 0.159, 18.975], [9.18, 3.618, 22.544], [3.931, 3.616, 22.546], [9.224, 5.362, 24.508], [2.229, 0.183, 18.733], [1.211, 7.107, 22.747], [6.24, 8.973, 19.146], [5.344, 8.863, 23.03], [6.329, 5.321, 19.127], [5.797, 9.122, 17.093], [6.46, 7.113, 22.737], [2.941, 7.872, 17.03], [3.875, 2.822, 17.069], [1.035, 5.266, 19.163], [9.606, 6.065, 16.027], [0.105, 2.004, 17.096], [7.091, 5.911, 17.34], [3.313, 7.785, 15.371], [7.352, 4.681, 14.962], [2.677, 3.068, 18.547], [6.456, 2.449, 15.303], [9.532, 9.452, 17.59], [2.882, 1.716, 16.314], [3.857, 9.439, 15.091], [6.351, 0.348, 14.749], [3.714, -0.204, 17.164], [7.705, 2.156, 17.131], [5.495, 1.97, 12.46], [4.548, 3.756, 15.871], [7.841, 6.023, 15.804], [9.125, 1.622, 16.342], [10.042, 0.091, 18.814], [1.802, 7.054, 14.859], [10.583, 3.778, 19.082], [8.582, 8.253, 18.308], [5.205, 1.64, 17.246], [4.797, -0.062, 19.117]]}, "notes_on_the_results": {"known_limit": "Where our DFT code holds a lanthanide's 4f shell in the core, it uses pslibrary's PAW files with an added f projector. That projector was set by agreement with VASP, so a repeat in VASP isn't wholly independent. "}, "run_times": ["melt and quench of 2 cells with the learned potential PET-MAD, 64 runs (170 atoms): 2,067 to 5,485 s each on 4 vCPUs (AMD EPYC, Intel Xeon).", "r²SCAN relaxation in our DFT code, 127 runs (170 atoms): 118 to 1,572 s each on 16 vCPUs (AMD EPYC, Intel Xeon).", "HSE06 single point in our DFT code, 4 runs (170 atoms): 917 to 1,765 s each on 16 vCPUs (AMD EPYC, Intel Xeon)."]}